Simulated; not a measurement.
{"formula": "BaZr(BO3)2", "space_group": "R-3", "property": "point defect", "of": {"defect": "Zr on Ba's site"}, "method": {"name": "r²SCAN supercell at one k-point, searched from several starting structures in PBEsol, corrected for its size, and set against HSE06's band edges", "program": "VASP 6.6.1, with our DFT code for the band edges and the permittivity, and pydefect 0.10.1 for the correction"}, "notes": ["Charges from +2 to −2 were calculated, in a supercell of 60 atoms whose images lie 9.7 Å apart. There, at one mean-value k-point, away from Γ, VASP relaxed 21 defect structures with PBEsol, and then, with r²SCAN, the best at each charge that the defect held. A relaxation stops, often at its first step in the second functional, once it is predicted to gain under 4 meV more in the first or 8 meV in the second, and that gain is counted. One that runs out of steps may have up to 50 meV left. The size correction (after Kumagai and Oba) uses a static permittivity of 13.1 to 14.2 by axis.", "Each charge's spin was chosen at a k-point that splits degenerate levels, and in PBEsol unless another came close there, so a higher one may be the true one. Only the nearest neighbours are listed, so longer bonds may be left out.", "The remaining notes are on the crystal's structure and ground state.", "The gap in r²SCAN is typically 20 to 30% too narrow, by our tests."], "caution": "Some of these results are doubtful; see the notes after them.", "structure": {"cell": {"a": 5.182, "c": 16.957}, "sites": [["Ba", "3a", 0, 0, 0], ["Zr", "3b", 0, 0, 0.5], ["B", "6c", 0, 0, 0.2384], ["O", "18f", 0.0345, 0.4619, 0.9066]], "relaxed_in": "r²SCAN", "starting_structure": "a calculated one from the Alexandria database"}, "values": {"stable_charges": null, "transition_levels": null, "formation_energy_with_fermi_level_at_valence_band_top_eV": null, "formation_energy_with_fermi_level_in_mid_gap_eV": null}, "ground_state": {"method": "r²SCAN", "program": "our DFT code", "energy_above_hull_meV_per_atom": 0, "magnetic_order": "none"}, "notes_on_the_results": {"notes": ["The band edges are HSE06's, by our DFT code, 6.1 eV apart. Aligned by the mean electrostatic potential, HSE06's valence-band top lies 0.81 eV below r²SCAN's, and its conduction-band bottom 0.36 eV above r²SCAN's, whose gap is 4.88 eV with the supercell's settings. Unless it is said below, a deep level stays put while those edges move, so its depth changes by that edge's shift.", "The defect's levels aren't settled, since at a charge of −2 the whole cell rearranged. Started from the same rearrangement, the perfect supercell gains nothing that matters in PBEsol, so the rearrangement is the defect's own, and reaches too far for this cell.", "The study goes on without counting those runs of the defect, so none of the numbers below is settled. As the Fermi level rises through the gap, the defect's charge goes from +2 to +1, then 0, then −1, then −2. (+2/+1) lies 3.86 eV above the valence-band top and 2.19 eV below the conduction-band bottom. (+1/0) lies 4.42 eV above the valence-band top and 1.64 eV below the conduction-band bottom. (0/−1) lies 4.73 eV above the valence-band top and 1.32 eV below the conduction-band bottom. (−1/−2) lies 6.01 eV above the valence-band top and 0.04 eV below the conduction-band bottom.", "At a charge of +2, it has 9 O at 2.03 to 3.38 Å and 5 B at 3.02 to 3.27 Å, where Ba had 12 O at 2.80 to 3.29 Å and 6 B at 3.40 Å (of which 1 B is now 3.69 Å away and 3 O are now 3.21 to 3.68 Å away), and lies 0.4 Å off the site, and 2 O atoms have moved 0.7 to 0.9 Å towards the defect's site. At a charge of +1, with one unpaired electron and 89% of the atoms' spin on one Zr, it has 6 O at 2.22 to 2.51 Å and 4 B at 2.81 to 3.38 Å, where Ba had 12 O at 2.80 to 3.29 Å and 6 B at 3.40 Å (of which 2 B are now 3.91 to 3.96 Å away and 6 O are now 3.37 to 3.92 Å away), and lies 0.8 Å off the site. At a charge of 0, it has 5 O at 2.16 to 2.37 Å and 4 B at 2.52 to 3.28 Å, where Ba had 12 O at 2.80 to 3.29 Å and 6 B at 3.40 Å (of which 3 B are now 3.83 to 4.22 Å away and 7 O are now 3.36 to 4.20 Å away), and lies 1.2 Å off the site. At a charge of −1, with one unpaired electron and 74% of the atoms' spin on one Zr, it has 6 O at 2.22 to 3.48 Å and 4 B at 2.51 to 3.33 Å, where Ba had 12 O at 2.80 to 3.29 Å and 6 B at 3.40 Å (of which 3 B are now 3.90 to 4.39 Å away and 6 O are now 3.52 to 4.35 Å away), and lies 1.3 Å off the site. At a charge of −2, it has 5 O at 2.12 to 2.98 Å and 3 B at 2.46 to 3.29 Å, where Ba had 12 O at 2.80 to 3.29 Å and 6 B at 3.40 Å (of which 3 B are now 4.16 to 4.59 Å away and 7 O are now 3.58 to 4.67 Å away), and lies 1.4 Å off the site.", "Formation energy, not settled: 2.30 eV with the Fermi level in mid-gap (−3.75 eV at the valence-band top and 3.16 eV at the conduction-band bottom), under the conditions of growth that favour the defect most, with chemical potentials, counted from the elements at 0 K, of −2.76 eV for Zr and −3.18 eV for Ba, in equilibrium with solid ZrO₂ from the Materials Project, solid ZrB₂ from the Materials Project and solid BaB₄O₇ from the Materials Project. Under the conditions that favour it least, it costs 4.16 eV more. Where the energy is below zero, the defect would form until it had moved the Fermi level.", "At a charge of +1 the defect can capture a hole from the valence-band top, which frees 3.86 eV. Its luminescence isn't settled, since its levels aren't, so these numbers are only for information. The atoms then move, by 12.9 amu^½ Å in mass-weighted distance, and give 1.62 eV to phonons, so the emission peaks at 2.24 eV. Of that relaxation, 0.52 eV is the correction for the cell's size, mostly for the ions' polarisation beyond it. The motion and its forces are only those within the cell. By the forces that set off that motion, the phonons' mean energy is 51 meV, and so the Huang–Rhys factor is 32. That makes the band 0.68 eV wide at half its height in the cold, and 0.78 eV at 300 K. The two states' parabolas cross 0.77 eV up, which is the classical barrier to capture without light. Any error in HSE06's gap passes into these energies.", "At a charge of −2 at least one starting structure didn't settle, or rearranged the whole cell, and is left out. Where Zr has a partly filled d or f shell, its levels are less sure, since r²SCAN misplaces such a shell. The spin isn't settled, since with two unpaired electrons the charge of −2 lies only about 0.13 eV higher than with none. That near the conduction-band bottom, and at so high a charge, (−1/−2) may not lie in the gap at all, given the error of the correction for the cell's size.", "These further numbers aren't settled. Another state at a charge of −2 isn't counted, since the whole cell rearranged. If it is counted, then by r²SCAN's own states, at +2, +1, 0, −1 and −2, (−1/−2) lies 1.19 eV below the conduction-band bottom.", "Another form of this crystal is 1 meV per atom lower, so this one may be unstable to a distortion that this supercell can't hold."], "on_the_method": {"known_error": "This sort of defect wasn't checked systematically, but donors' levels deeper than 0.1 eV were 0.4 eV from measured ones on average, and anion vacancies' 0.6 eV; formation energies were 0.5 eV off for Schottky and Frenkel pairs, nearly all in halides, and a like calculation of neutral oxygen vacancies was 0.8 eV off."}}, "run_times": {"this_property": ["Our DFT code, r²SCAN single point (10 atoms, 81 k-points): 5 s on 4 vCPUs (Intel Xeon).", "Our DFT code, HSE06 single point with band energies (10 atoms, 50 k-points, bands at 1 k-point): 13 s on 16 vCPUs (Intel Xeon).", "Our DFT code, r²SCAN single point with band energies (10 atoms, 196 k-points, bands at 4 k-points): 8 s on 4 vCPUs (Intel Xeon).", "Our DFT code, r²SCAN DFPT Γ-point phonons, permittivity and Born charges with their ground state (10 atoms, 81 k-points, further k-points of its own for the field's response): 11 s on 16 vCPUs (AMD EPYC).", "pydefect, finite-size charge corrections, 24 runs: 2 to 3 s each on 4 vCPUs, summing to 58 s.", "Its runs, timed or not, include those on the perfect crystal, and any on an element, but not those behind its hull of competing phases."]}}